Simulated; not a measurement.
{"formula": "NaZnPSe4", "space_group": "I-4", "property": "refractive index and optical absorption", "method": {"name": "r²SCAN+rVV10 by independent particles, moved to HSE06's gap, without excitons, local fields, phonons or spin–orbit coupling", "program": "dft", "known_error": "In our tests on 54 crystals with direct gaps over 1.2 eV, it missed the refractive index measured below the gap by 3% on average, while Abbe numbers were about a quarter too high, and absorption near the edge was often only half the measured."}, "notes": ["Local fields, which are strong in a molecule or a molecular ion, would lower the index most along its bonds, and can halve the birefringence.", "The onsets share the error of HSE06's gap. In our tests on 150 semiconductors to which it gave 1 to 4 eV, HSE06 missed the measured gap by 0.3 eV on average, and was up to about 1 eV too narrow in ionic ones.", "Coordinates of k are in the reciprocal axes of the conventional cell.", "The remaining notes are on the crystal's structure and ground state.", "The gap in r²SCAN+rVV10 is typically 20 to 30% too narrow, by our tests."], "structure": {"cell": {"a": 6.505, "c": 8.923}, "sites": [["Na", "2a", 0, 0, 0], ["Zn", "2b", 0, 0, 0.5], ["P", "2c", 0, 0.5, 0.25], ["Se", "8g", 0.1897, 0.2623, 0.363]], "relaxed_in": "r²SCAN+rVV10", "starting_structure": "a calculated one, made by putting other elements into a structure from the Materials Project or the Crystallography Open Database and relaxing it with the learned potential PET-OMat"}, "values": {"refractive_index_at_long_wavelengths": 2.3, "electronic_permittivity": 5.31, "refractive_index_at_589_nm": 2.44, "refractive_index_at_589_nm_by_polarisation": {"across c": 2.5, "along c": 2.33}, "birefringence_at_long_wavelengths": 0.159, "birefringence_at_589_nm": 0.172, "abbe_number": 12, "onset_of_direct_absorption_at_1_per_μm_eV": 3.18, "onset_above_band_gap_eV": 0.23, "onset_of_direct_absorption_at_10_per_μm_eV": 3.53, "direct_absorption_at_589_nm_per_μm": 0, "efficiency_of_an_ideal_solar_cell_0.5_μm_thick_by_direct_absorption_percent": 2.8}, "ground_state": {"method": "r²SCAN+rVV10", "program": "dft", "energy_above_hull_meV_per_atom": 55, "magnetic_order": "none"}, "notes_on_the_results": {"notes": ["Every transition is moved up by 0.68 eV, which makes the least direct gap 3.11 eV, as in HSE06. The band gap in HSE06 is 2.94 eV, and without phonons nothing is absorbed between the two.", "The transition across r²SCAN+rVV10's least direct gap, at a point near k = (0.14, 0, 1), is weak: its Kane energy 2|p|²/m is 0.05 eV, as a mean over polarisations (0.04 across c and 0.05 along c). The first transition at that point whose mean Kane energy is 1 eV or more lies 1.97 eV higher.", "The polarisations' onsets lie close together: their spread, from where one reaches 1 per μm to where all do, is 0.05 eV.", "Up to 10 eV, the mean ε₂, smoothed by 0.1 eV, has peaks of 9.7 at 5.1 eV, 7.4 at 6.3 eV and 6.9 at 8.0 eV.", "Sunlight (AM1.5G) offers 2.2 mA/cm² above the band gap of 2.94 eV, of which a film 500 nm thick on a mirror, with no reflection at its front, absorbs 1.1 by direct transitions. With only the radiative loss of a perfect absorber with that gap, a film's efficiency would be 2.8%."]}, "run_times": {"this_property": ["HSE06 single point with band energies (7 atoms, 4×4×4 k-mesh, bands at 4 k-points): 21 s on 16 vCPUs (Intel Xeon).", "r²SCAN+rVV10 single point with independent-particle optics (7 atoms, 108 k-points, 80 bands, k·p interpolation between the k-points): 59 s on 4 vCPUs (Intel Xeon).", "r²SCAN+rVV10 single point with independent-particle optics (7 atoms, 108 k-points, 1 k-point for the optics, 14 empty bands): 40 s on 4 vCPUs (Intel Xeon).", "Together these used 12 vCPU-minutes."]}}